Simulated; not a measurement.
{"material": "amorphous Zn₆₂Ge₃₀In₈ oxide", "nominal_atomic_percent": {"Ge": 12.82, "In": 3.42, "O": 57.26, "Zn": 26.5}, "how_its_cells_were_made": "The learned potential PET-MAD-S 1.6 cooled 6 melts of about 101 atoms (starting temperature 3300 to 3400 K) at 72 to 75 K/ps, with its pressure corrected to DFT's, to 45% of their starting temperature, and then to 300 K in a few ps. VASP, in r²SCAN+rVV10 without spin, then relaxed each glass's atoms and volume at 0 K. Springs kept the hot anions from pairing. So fast a quench leaves more disorder than a real glass has, and the composition may really crystallise or unmix.", "cells": 6, "density": {"method": "The volume that VASP's r²SCAN+rVV10 gave after the learned potential's quench.", "known_error": "It was 4% from the measured density (root mean square) in 45 oxide glasses and dense films.", "g_per_cm3": 5.23}, "thermal_conductivity": {"method": "Calculated by the harmonic theory of Allen and Feldman, in r²SCAN+rVV10 without spin, by our plane-wave PAW DFT code. That relaxed each cell's atoms again at its volume, to 0.003 eV/Å, and found its force constants by perturbation theory, at 500 eV and Γ. They were interpolated to 4×4×4 wavevectors, with the long-ranged forces of the Born charges. A mode's diffusivity sums its couplings to the others by the heat flux, and we gave that sum's delta function a Gaussian's standard deviation of 0.94 to 0.99 meV, which is four spacings of the lower half of the modes. The modes have Bose–Einstein statistics, and the structure is frozen at every temperature. Anharmonicity, the long free paths of sound waves, any electrons' heat and a film's interfaces are left out.", "known_error": "It usually reads low, and it failed its check on films. For about 55 bulk oxide glasses at room temperature, it gave a median 0.8 of the measured value, and 0.65 to 1.1 for eight in ten. About a quarter of those were measured as diffusivities, which we multiplied by our own heat capacities. For 19 oxide and nitride films the median was 0.8 too, but that range was 0.5 to 1.6, and it predicted the changes between one laboratory's films no better than assuming none. In–Zn and In–Ga–Zn oxides read 0.45 to 0.75, and no oxide of Hf or Zr could be checked. Other temperatures are nearly unchecked, and the cold values can be much lower still, as Si₃N₄'s was at 100 K.", "numerical_tests": "In tests on three to fourteen oxide cells each, other k-points, a higher cutoff or HSE06 moved the value at 300 K by under 2%. Twice the atoms moved Al₂O₃'s by 2%, and SiO₂'s by −1 ± 8%. VASP's force constants, with our own sum, agreed within 3% in two cells.", "at_300_k_w_per_m_k": 0.684, "its_standard_error_over_the_cells": 0.006, "by_cell_at_300_k_w_per_m_k": {"1": 0.706, "2": 0.676, "3": 0.676, "4": 0.69, "5": 0.689, "6": 0.665}, "thermal_diffusivity_at_300_k_mm2_per_s": 0.272, "by_temperature_w_per_m_k": {"100 K": 0.424, "150 K": 0.535, "200 K": 0.605, "250 K": 0.651, "300 K": 0.684, "400 K": 0.723, "500 K": 0.745, "600 K": 0.758}}, "minimum_thermal_conductivity": {"method": "Cahill and Pohl's formula, for comparison, with the speeds of sound from Voigt's averages of VASP's r²SCAN+rVV10 elastic constants. For those a learned potential proposed how the ions follow a strain.", "known_error": "For about 75 oxides and nitrides, the value at 300 K was a median 1.0 times the measured one, and 0.7 to 1.6 for eight in ten. Such cells' Young's moduli average about a fifth under the measured ones, so the speeds are probably a tenth low.", "longitudinal_and_transverse_speeds_km_per_s": [4.74, 2.42], "at_300_k_w_per_m_k": 0.89, "at_high_temperature_w_per_m_k": 0.99}, "thermodynamics": {"method": "Our harmonic sums over the same r²SCAN+rVV10 modes of our DFT code, at constant volume.", "known_error": "They weren't checked against measurements. They leave out anharmonicity, expansion, the glass transition and the configurational entropy.", "heat_capacity_j_per_g_k": {"100 K": 0.226, "150 K": 0.318, "200 K": 0.389, "250 K": 0.442, "300 K": 0.481, "400 K": 0.532, "500 K": 0.562, "600 K": 0.58}, "vibrational_entropy_at_300_k_j_per_k_and_mole_of_atoms": 21.9, "zero_point_energy_mev_per_atom": 65.9}, "vibrations": {"method": "Our sums over the same harmonic r²SCAN+rVV10 modes and Allen–Feldman diffusivities of our DFT code, with the cells pooled. A participation ratio is 1 where all atoms share a mode's energy equally.", "known_error": "They weren't checked against measurements. In four cells of various glasses, VASP's wavenumbers agreed within about 5 cm⁻¹ (root mean square). So small a cell describes the lowest band poorly, and overstates a localised mode's participation ratio.", "columns": ["per cent of the modes", "their mean diffusivity in mm²/s", "per cent of the conductivity at 300 K", "their mean participation ratio at Γ", "per cent of the infrared intensity at Γ, by the Born charges of every cell"], "by_wavenumber_per_cm": {"0 to 50": [2.2, 0.712, 7.5, 0.23, 0.2], "50 to 100": [9.9, 0.432, 20.3, 0.31, 1.1], "100 to 150": [12.5, 0.364, 21.3, 0.35, 2.4], "150 to 200": [9.9, 0.324, 14.6, 0.4, 4.2], "200 to 250": [8.5, 0.283, 10.5, 0.41, 4.5], "250 to 300": [7.8, 0.212, 6.9, 0.38, 4.7], "300 to 350": [6.4, 0.16, 4.0, 0.34, 5.6], "350 to 400": [4.8, 0.138, 2.5, 0.21, 8.3], "400 to 450": [4.8, 0.136, 2.3, 0.17, 10.1], "450 to 500": [5.2, 0.178, 2.9, 0.19, 12.2], "500 to 550": [5.1, 0.161, 2.4, 0.17, 8.0], "550 to 600": [4.5, 0.127, 1.5, 0.14, 6.1], "600 to 650": [3.4, 0.093, 0.8, 0.09, 5.6], "650 to 700": [2.7, 0.073, 0.4, 0.08, 4.8], "700 to 750": [4.0, 0.125, 1.0, 0.11, 9.6], "750 to 800": [3.9, 0.106, 0.7, 0.1, 6.9], "800 to 850": [3.2, 0.096, 0.5, 0.08, 4.0], "850 to 900": [1.1, 0.034, 0.1, 0.03, 1.6], "900 to 950": [0.1, 0.008, 0.0, 0.02, 0.2]}}, "dielectric_response": {"method": "Perturbation theory in r²SCAN+rVV10 by our DFT code, on a shifted 2×2×2 mesh, with the ions' part from the harmonic modes at Γ. One soft mode can dominate that part in a cell, so these are medians over every cell.", "known_error": "These weren't themselves checked against measurements. In 356 oxide cells both constants were a median 2% above those of a method in VASP, whose static constant erred by about 25% against measured oxides. That one was 1.6 to 1.8 times too high for five of nine films with much La or Zr, and only 0.4 to 0.6 of the four highest measured constants, those of Nb₂O₅, SrTa₂O₆, LaLuO₃ and a bismuth borate.", "electronic_dielectric_constant": 3.75, "static_dielectric_constant": 11.9, "mean_born_charges_e": {"Ge": 3.34, "In": 3.21, "O": -1.92, "Zn": 2.13}}, "run_times": ["r²SCAN+rVV10 relaxation, perturbation theory with a field and Allen–Feldman sums in our DFT code, 6 runs (98 to 103 atoms): 535 to 695 s each on 16 vCPUs (AMD EPYC)."]}